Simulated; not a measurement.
{"formula": "KRa2BiO5", "space_group": "Immm", "property": "spin–orbit splittings at the band edges", "method": {"name": "r²SCAN with spin–orbit coupling", "program": "dft", "known_error": "In our tests on 11 semiconductors with no atom heavier than tellurium, r²SCAN's split-off energies were typically 5% under the measured ones (in Carrier and Wei, arXiv:cond-mat/0403409), while its gaps are usually too narrow, and its spin splittings have had only one test against measurement (Sakano et al., arXiv:1205.3005)."}, "notes": ["The bands, and so the gap, were made self-consistent with spin–orbit coupling, with no atom moved.", "The crystal has an inversion, which with time reversal keeps every level twofold, so no band's spins are split.", "Coordinates of k are in the reciprocal axes of the conventional cell.", "The remaining notes are on the crystal's structure and ground state.", "Nearly all the compounds of Ra from which the hull is built are copies of like elements' compounds, so a missing competing phase is likelier than usual.", "The gap in r²SCAN is typically 20 to 30% too narrow, by our tests."], "structure": {"cell": {"a": 4.316, "b": 6.604, "c": 12.533}, "sites": [["K", "2a", 0, 0, 0], ["Ra", "4j", 0.5, 0, 0.2765], ["Bi", "2c", 0.5, 0.5, 0], ["O", "2d", 0.5, 0, 0.5], ["O", "8l", 0, 0.2178, 0.3759]], "relaxed_in": "r²SCAN", "starting_structure": "a guess, made by putting other elements into another crystal's structure, with its cell estimated from like compounds, by learned potentials and a fit to DFT's volumes"}, "values": {"r²SCAN_gap_without_the_coupling_eV": 1.8, "r²SCAN_gap_with_the_coupling_eV": 1.8, "valence_top_at": "zone-boundary point k = (0.5, 0, 0.5)", "conduction_bottom_at": "Γ", "valence_spin_splitting_meV": 0, "valence_spin_splitting_coefficient_α_eV_Å": 0, "conduction_spin_splitting_meV": 0, "conduction_spin_splitting_coefficient_α_eV_Å": 0}, "ground_state": {"method": "r²SCAN", "program": "dft", "energy_above_hull_meV_per_atom": 10, "magnetic_order": "none"}, "notes_on_the_results": {"notes": ["Without the coupling, neither edge is a threefold level that lies clear of the other bands, so no split-off energy is given."]}, "run_times": {"this_property": ["r²SCAN+SOC single point with band energies (9 atoms, 48 k-points, with a search for the band edges over many further k-points): 2.1 min on 16 vCPUs (Intel Xeon)."]}}